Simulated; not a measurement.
{"material": "ZrO2 with Gd on 6.25% of the cation sites and compensating vacancies on 1.56% of the O sites, as a (001) film at -3% biaxial strain", "series": ["Fluorite oxides with 2 Gd on cation sites and 1 anion vacancy, in a cell of 32 formula units, as a (001) film at -3% strain: the host changes", "ZrO2 with 2 X on cation sites and 1 anion vacancy, in a cell of 32 formula units, as a (001) film at -3% strain: the element X changes", "ZrO2 with 2 Gd on cation sites and 1 anion vacancy, in a cell of 32 formula units, as a (001) film: the strain changes"], "method": "Plane-wave PAW DFT in our DFT code, with static nuclei, in a neutral periodic cell of 32 formula units, Zr30Gd2O63. Structures were searched with the learned potential PET-MAD, which also proposed the steps, and relaxed on r²SCAN+rVV10's forces at the k-point (¼, ¼, ¼). Values in r²SCAN, PBEsol and LDA are each relaxed again in that functional, on its own lattice, and HSE06's are single points on the r²SCAN+rVV10 structures. Energies, gaps and charges are taken on four k-points that include Γ, after a search for lower electronic states, which also tries spin in the main method, and in the others if the gap is narrow. A gap is between the last filled and the first empty level there, a defect's included. The smooth cutoff is centred at 570 eV, or 510 eV in HSE06. The film is a bulk cell with no surfaces, whose plane is held at this strain from the same composition's stress-free polar phase (positive is tensile). It can stretch and shear out of that plane. The polar phase's long axis is a, its polar and spacer layers alternate along b, and its polar axis is c. Space groups are those of the pure oxides. The starting state was tested for a plateau by relaxing its atoms further, towards 0.001 eV/Å, and then its cell if they moved, and any fall of over 0.5 meV per formula unit was kept. The reversed states and any minimum on a route weren't tested so. The cations are in one fixed quasi-random arrangement. The 4f shell of Gd is held in the core. Coordinations are Hoppe's effective ones, with their weighted bond lengths. The dopants' and vacancies' sites aren't searched again in the reversed state, so it can differ in energy. Uniform reversal is a climbing elastic band on which the rows of anions along c are held in step, as is the ions' net shift along a and b. The atoms are otherwise free. A barrier is its top over the starting state. That top wasn't tested for a second unstable direction, so a lower way may lie beside it. The polarisation is half the charge that a reversal moves along c, by Berry phases. Those phases, and the images' and the reversed state's energies, are at (¼, ¼, ¼). The steepest slope is the field along c at which the band's own path would run downhill throughout. Nothing is relaxed in a field, so it only estimates the intrinsic coercive field. Real films switch by nuclei and moving walls, at lower fields. The free path holds no atoms, and its barrier depends on the cell's size. It was searched with PET-MAD, on which its way between the saddles rests. The other methods have only the saddle that is highest in the main one.", "known_errors": ["The checks against measurements give mean differences, for r²SCAN+rVV10 unless another method is named. Our marks were set beforehand. A value's is in brackets, and changes between compositions or stresses have to be within 50% of their size, with 80% going the right way.", "The polarisation by the tetragonal route, against spontaneous ones inferred from Y-doped HfO2 films: 12% off on 3 values (mark 20%). This met our marks.", "That polarisation, against √3 times the remanent one of (111) HfO2 films with Ce, Y or Zr: 2.1 times as large on 5 values (mark 20%); the changes are 46% off; 2 of 2 go the right way. This missed our marks. A remanent value counts only the part of a film that is polar and switches.", "The steepest slope of a uniform reversal's energy against its polarisation, on the route where it's least, against the coercive fields along c of (111) HfO2 films with Ce, Y or Zr: 7.7 times as large on 5 values (mark 50%). This missed our marks. Films switch by nuclei and moving walls.", "Barriers have no measured values. Other dopants weren't checked, nor the effects of vacancies or strain.", "VASP's r²SCAN+rVV10 differs by 4% on 22 barriers (of 74 meV per formula unit on average).", "In undoped crystals, on 24 barriers (of 106 meV per formula unit on average), the differences from the RPA are 5% for r²SCAN+rVV10, 7% for r²SCAN, 5% for PBEsol, 9% for LDA and 12% for HSE06.", "The free path is searched twice, the second time harder, and the lower sound one is kept. ", "Our DFT code warns that the Berry phases' mesh is coarse, but 2×2×4 k-points changed 15 polarisations by 0.3% at most.", "Another quasi-random arrangement of the dopants changed 48 uniform barriers by 11% on average, and 37 meV per formula unit at most."], "doubts": ["Some of these results are doubtful; see the notes after them."], "starting_state": {"r²SCAN+rVV10": {"a_b_c_A": [5.118, 4.935, 5.233], "angles_deg": [89.4, 89.5, 90.0], "volume_per_cation_site_A3": 33.04, "by_element": {"Gd": {"coordination": 7.0, "bond_A": 2.312, "bader_charge_e": 2.21}, "Zr": {"coordination": 6.7, "bond_A": 2.121, "bader_charge_e": 2.68}, "O": {"coordination": 3.4, "bond_A": 2.126, "bader_charge_e": -1.35}}, "mean_anion_shifts_from_fluorite_A": {"tetragonal_along_a": 0.303, "polar_along_c": 0.263, "antipolar_along_c": 0.254}, "mean_stress_in_the_plane_GPa": -14.2}, "gap_eV": {"r²SCAN+rVV10": 4.06, "HSE06": 5.16}}, "uniform_reversal": {"by the tetragonal structure": {"motion": "The threefold oxygens go back through their fluorite sites, and the same layers end polar.", "barrier_meV_per_formula_unit": {"r²SCAN+rVV10": 32.5, "r²SCAN": 32.3, "PBEsol": 29.3, "HSE06": 30.3}, "polarisation_uC_per_cm2": {"r²SCAN+rVV10": 54.5, "r²SCAN": 53.8, "PBEsol": 54.8}, "steepest_slope_as_a_field_there_and_back_MV_per_cm": {"r²SCAN+rVV10": [9.9, 6.9], "r²SCAN": [8.4, 5.6], "PBEsol": [9.5, 6.7]}, "reversed_state's_energy_meV_per_formula_unit": {"r²SCAN+rVV10": 23.0, "r²SCAN": 22.1, "PBEsol": 21.1}, "r²SCAN+rVV10": {"band": "It began as a straight one by the undistorted tetragonal structure, since a band by way of the relaxed tetragonal minimum was higher.", "note": "A structure on the way lies below both polar states, so they're only metastable against it.", "anions'_mean_travel_against_the_cations_A": 0.542, "effective_charge_of_an_anion_over_that_travel_e": -2.1, "images": {"charge_switched_uC_per_cm2": [0.0, 6.6, 13.8, 21.7, 30.8, 41.7, 55.7, 68.1, 79.6, 91.1, 96.4, 102.4, 108.9], "energy_meV_per_formula_unit": [0.0, 3.8, 10.2, 12.3, 4.8, -10.2, -16.6, 0.6, 22.8, 32.4, 30.8, 26.1, 23.0], "largest_force_left_eV_per_A": 0.07}}, "top": {"r²SCAN+rVV10": {"a_b_c_A": [5.118, 4.935, 5.226], "angles_deg": [90.8, 90.2, 90.0], "volume_per_cation_site_A3": 33.0, "by_element": {"Gd": {"coordination": 7.0, "bond_A": 2.284, "bader_charge_e": 2.21}, "Zr": {"coordination": 6.6, "bond_A": 2.121, "bader_charge_e": 2.68}, "O": {"coordination": 3.4, "bond_A": 2.127, "bader_charge_e": -1.35}}, "mean_anion_shifts_from_fluorite_A": {"tetragonal_along_a": 0.269, "polar_along_c": -0.181, "antipolar_along_c": -0.15}, "mean_stress_in_the_plane_GPa": -15.0}, "gap_eV": {"r²SCAN+rVV10": 4.19, "HSE06": 5.28}}}, "with the layers changing roles": {"motion": "The spacer layers turn polar as the polar ones turn into spacers. Halfway is the Pbcn structure, or the tetragonal one where the antipolar shift vanishes.", "barrier_meV_per_formula_unit": {"r²SCAN+rVV10": 28.4, "r²SCAN": 28.3, "PBEsol": 26.2, "HSE06": 25.5}, "polarisation_uC_per_cm2": {"r²SCAN+rVV10": 54.5, "r²SCAN": 53.7, "PBEsol": 54.6}, "steepest_slope_as_a_field_there_and_back_MV_per_cm": {"r²SCAN+rVV10": [9.8, 6.4], "r²SCAN": [8.3, 5.2], "PBEsol": [9.6, 6.2]}, "reversed_state's_energy_meV_per_formula_unit": {"r²SCAN+rVV10": 16.9, "r²SCAN": 16.2, "PBEsol": 17.3}, "antipolar_shift_near_halfway_A": {"r²SCAN+rVV10": 0.01, "r²SCAN": 0.01, "PBEsol": 0.0}, "r²SCAN+rVV10": {"note": "A structure on the way lies below both polar states, so they're only metastable against it.", "anions'_mean_travel_against_the_cations_A": 0.544, "effective_charge_of_an_anion_over_that_travel_e": -2.1, "images": {"charge_switched_uC_per_cm2": [0.0, 11.9, 23.1, 33.9, 43.2, 49.7, 53.7, 59.7, 69.4, 79.7, 90.2, 99.6, 109.0], "energy_meV_per_formula_unit": [0.0, 8.1, 10.8, 0.4, -11.3, -16.5, -17.2, -12.9, 4.0, 22.4, 28.4, 23.5, 16.9], "largest_force_left_eV_per_A": 0.07}}, "top": {"r²SCAN+rVV10": {"a_b_c_A": [5.118, 4.935, 5.221], "volume_per_cation_site_A3": 32.97, "by_element": {"Gd": {"coordination": 7.5, "bond_A": 2.316, "bader_charge_e": 2.21}, "Zr": {"coordination": 6.6, "bond_A": 2.118, "bader_charge_e": 2.68}, "O": {"coordination": 3.4, "bond_A": 2.126, "bader_charge_e": -1.35}}, "mean_anion_shifts_from_fluorite_A": {"tetragonal_along_a": 0.267, "polar_along_c": -0.177, "antipolar_along_c": 0.157}, "mean_stress_in_the_plane_GPa": -15.3}, "gap_eV": {"r²SCAN+rVV10": 4.24, "HSE06": 5.36}}}, "across the cation planes": {"motion": "The threefold oxygens go on through a plane of cations, by the Pbcm structure. That moves charge the opposite way to the other two routes.", "barrier_meV_per_formula_unit": {"r²SCAN+rVV10": 111.6, "r²SCAN": 119.1, "PBEsol": 111.4, "HSE06": 136.3}, "polarisation_uC_per_cm2": {"r²SCAN+rVV10": 69.2, "r²SCAN": 68.9, "PBEsol": 69.6}, "steepest_slope_as_a_field_there_and_back_MV_per_cm": {"r²SCAN+rVV10": [17.7, 14.6], "r²SCAN": [18.4, 15.4], "PBEsol": [18.6, 15.5]}, "reversed_state's_energy_meV_per_formula_unit": {"r²SCAN+rVV10": 19.3, "r²SCAN": 18.6, "PBEsol": 17.3}, "r²SCAN+rVV10": {"anions'_mean_travel_against_the_cations_A": 0.754, "effective_charge_of_an_anion_over_that_travel_e": -1.92, "images": {"charge_switched_uC_per_cm2": [0.0, 8.8, 20.8, 35.7, 51.4, 61.1, 68.4, 75.8, 82.8, 90.6, 106.2, 119.5, 130.1, 138.4], "energy_meV_per_formula_unit": [0.0, 6.6, 34.8, 87.1, 111.0, 104.0, 91.1, 90.1, 100.5, 105.1, 86.9, 51.2, 25.1, 19.3], "largest_force_left_eV_per_A": 0.08}}, "top": {"r²SCAN+rVV10": {"a_b_c_A": [5.118, 4.935, 5.232], "angles_deg": [89.7, 89.9, 90.0], "volume_per_cation_site_A3": 33.04, "by_element": {"Gd": {"coordination": 6.6, "bond_A": 2.292, "bader_charge_e": 2.19}, "Zr": {"coordination": 6.2, "bond_A": 2.112, "bader_charge_e": 2.66}, "O": {"coordination": 3.1, "bond_A": 2.109, "bader_charge_e": -1.34}}, "mean_anion_shifts_from_fluorite_A": {"tetragonal_along_a": 0.386, "polar_along_c": 0.547, "antipolar_along_c": 0.559}, "mean_stress_in_the_plane_GPa": -9.1}, "gap_eV": {"r²SCAN+rVV10": 3.69, "HSE06": 4.79}}}}, "easiest_uniform_route": {"r²SCAN+rVV10": "with the layers changing roles", "r²SCAN": "with the layers changing roles", "PBEsol": "with the layers changing roles", "HSE06": "with the layers changing roles"}, "lowest_free_path_found": {"search": "PET-MAD relaxed 14 paths, towards 3 reversed states. The one that was kept, by its r²SCAN+rVV10 top, began as the route with the layers changing roles, taken as a moving front. It has 2 high summits in PET-MAD, of which r²SCAN+rVV10 refined 1.", "barrier_meV_per_formula_unit": {"r²SCAN+rVV10": 21.8, "r²SCAN": 21.9, "PBEsol": 21.1, "HSE06": 20.7}, "PET-MAD": {"deepest_well_on_the_way_under_both_polar_states_meV_per_formula_unit": 40}, "r²SCAN+rVV10": {"barrier_eV_per_cell": 0.7, "barrier_over_the_lowest_uniform_one": 0.77, "rows_of_oxygen_at_the_top": {"under a fifth of the way": 0, "on their way": 4, "over four fifths of the way": 12}}, "top": {"r²SCAN+rVV10": {"a_b_c_A": [5.118, 4.935, 5.227], "angles_deg": [89.6, 89.9, 90.0], "volume_per_cation_site_A3": 33.01, "by_element": {"Gd": {"coordination": 7.4, "bond_A": 2.322, "bader_charge_e": 2.21}, "Zr": {"coordination": 6.6, "bond_A": 2.119, "bader_charge_e": 2.68}, "O": {"coordination": 3.4, "bond_A": 2.127, "bader_charge_e": -1.35}}, "mean_anion_shifts_from_fluorite_A": {"tetragonal_along_a": 0.283, "polar_along_c": -0.212, "antipolar_along_c": 0.2}, "mean_stress_in_the_plane_GPa": -14.6}, "gap_eV": {"r²SCAN+rVV10": 4.2, "HSE06": 5.32}}}, "changes": {"from": "ZrO2 with Gd on 6.25% of the cation sites and compensating vacancies on 1.56% of the O sites, as a (001) film at 0% biaxial strain", "the barrier to uniform reversal by the tetragonal structure, in meV per formula unit": {"r²SCAN+rVV10": 4.2, "r²SCAN": 4.6, "PBEsol": 1.0, "HSE06": 3.1, "methods_agree_on_the_sign": "too close to tell among these, but the polar phase isn't kept in LDA"}, "the barrier to uniform reversal with the layers changing roles, in meV per formula unit": {"r²SCAN+rVV10": 5.6, "r²SCAN": 5.5, "PBEsol": 3.1, "HSE06": 3.0, "methods_agree_on_the_sign": "yes among these, but the polar phase isn't kept in LDA"}, "the barrier to uniform reversal across the cation planes, in meV per formula unit": {"r²SCAN+rVV10": -36.2, "r²SCAN": -41.5, "PBEsol": -39.4, "HSE06": -45.7, "methods_agree_on_the_sign": "yes among these, but the polar phase isn't kept in LDA"}, "the barrier on the lowest free path found, in meV per formula unit": {"r²SCAN+rVV10": 3.3, "r²SCAN": 3.4, "PBEsol": 2.1, "HSE06": 2.8, "methods_agree_on_the_sign": "yes among these, but the polar phase isn't kept in LDA"}, "the polarisation that reverses by the tetragonal structure, in μC/cm²": {"r²SCAN+rVV10": 6.9, "r²SCAN": 7.8, "PBEsol": 6.2, "methods_agree_on_the_sign": "yes among these, but the polar phase isn't kept in LDA"}, "the polarisation that reverses across the cation planes, in μC/cm²": {"r²SCAN+rVV10": 1.4, "r²SCAN": 0.1, "PBEsol": 2.0, "methods_agree_on_the_sign": "too close to tell among these, but the polar phase isn't kept in LDA"}}, "r²SCAN+rVV10_structure_at_the_top_with_the_layers_changing_roles": {"cell_A": [[10.237, 0.0, 0.0], [0.0, 9.87, 0.0], [-0.007, -0.009, 10.442]], "fractional_positions": {"Gd": "0.9978 0.0143 0.0279; 0.2417 0.5037 0.2684", "Zr": "0.0161 0.9936 0.5306; 0.0020 0.2541 0.2816; 0.9899 0.2624 0.7778; 0.0100 0.5045 0.0117; 0.0159 0.4932 0.5268; 0.9924 0.7507 0.2744; 0.9883 0.7629 0.7801; 0.2385 0.9947 0.2839; 0.2399 0.9965 0.7786; 0.2617 0.2582 0.0264; 0.2669 0.2585 0.5258; 0.2427 0.4965 0.7746; 0.2558 0.7684 0.0311; 0.2658 0.7588 0.5315; 0.5103 0.9931 0.0350; 0.5161 0.9933 0.5326; 0.4949 0.2573 0.2799; 0.4882 0.2616 0.7776; 0.5104 0.4957 0.0296; 0.5145 0.4942 0.5283; 0.4859 0.7569 0.2805; 0.4843 0.7591 0.7829; 0.7405 0.9884 0.2863; 0.7377 0.9883 0.7815; 0.7391 0.2376 0.0065; 0.7653 0.2544 0.5253; 0.7375 0.5070 0.2792; 0.7397 0.4973 0.7758; 0.7526 0.7511 0.0284; 0.7684 0.7590 0.5326", "O": "0.1654 0.1259 0.1347; 0.0824 0.0983 0.3699; 0.1837 0.0945 0.6067; 0.0935 0.1136 0.8560; 0.0970 0.3768 0.1441; 0.1381 0.3578 0.4075; 0.1173 0.3595 0.6539; 0.1391 0.3667 0.9011; 0.1368 0.6316 0.1126; 0.0775 0.6095 0.3775; 0.1771 0.5977 0.6115; 0.0825 0.6019 0.8552; 0.1128 0.8746 0.1616; 0.1419 0.8606 0.4063; 0.1159 0.8601 0.6558; 0.1341 0.8650 0.9010; 0.4252 0.1482 0.1207; 0.3346 0.1547 0.3652; 0.4285 0.1491 0.6215; 0.3393 0.1503 0.8724; 0.3731 0.3832 0.1396; 0.3981 0.3892 0.4006; 0.3671 0.3906 0.6480; 0.3882 0.3983 0.8935; 0.4007 0.6435 0.1219; 0.3401 0.6586 0.3789; 0.4265 0.6485 0.6228; 0.3267 0.6563 0.8676; 0.3618 0.8929 0.1537; 0.3920 0.8993 0.4028; 0.3679 0.8915 0.6544; 0.3858 0.8967 0.9040; 0.6762 0.0905 0.1224; 0.5861 0.1029 0.3729; 0.6789 0.1010 0.6217; 0.5960 0.1170 0.8840; 0.6313 0.3615 0.1448; 0.6455 0.3615 0.3983; 0.6159 0.3595 0.6483; 0.6323 0.3694 0.8935; 0.6479 0.6117 0.1262; 0.5823 0.6004 0.3664; 0.6761 0.6013 0.6167; 0.5863 0.6105 0.8731; 0.6077 0.8600 0.1533; 0.6392 0.8573 0.4048; 0.6166 0.8592 0.6556; 0.6322 0.8630 0.9047; 0.8999 0.2045 0.1221; 0.8375 0.1431 0.3731; 0.9307 0.1551 0.6169; 0.8453 0.1341 0.8713; 0.8920 0.3948 0.3822; 0.8644 0.3936 0.6471; 0.8792 0.3821 0.9066; 0.8882 0.5960 0.1426; 0.8286 0.6532 0.3748; 0.9247 0.6509 0.6219; 0.8411 0.6354 0.8839; 0.8566 0.8711 0.1550; 0.8937 0.8881 0.4028; 0.8673 0.8956 0.6540; 0.8760 0.8792 0.9002"}}, "notes_on_the_results": {"doubts": ["In LDA, the polar phase relaxed to a structure nearer to the tetragonal phase. It ended 0.14 Å rms from the pure tetragonal phase, with 0 atoms over 0.7 Å from its sites, and 11% of the way to the polar phase.", "In PET-MAD the free path passes through a structure 40 meV per formula unit below both polar states. The barrier that is given counts from the start, and the climb out of that structure is larger."]}, "run_times": ["tighter r²SCAN+rVV10 relaxations of the phases in our DFT code, 6 runs (95 atoms): 71 to 187 s each on 8 vCPUs (AMD EPYC, Intel Xeon).", "one route's r²SCAN+rVV10 relaxations and elastic bands in our DFT code, with starts and steps from PET-MAD, 4 runs (95 atoms): 552 to 2,227 s each on 8 vCPUs (AMD EPYC, Intel Xeon).", "a search for paths with PET-MAD, and its r²SCAN+rVV10 saddles in our DFT code, 2 runs (95 atoms): 1,238 to 2,106 s each on 16 vCPUs (AMD EPYC, Intel Xeon).", "r²SCAN+rVV10 single points in our DFT code, with a search for lower electronic states and Bader charges (95 atoms): 2,811 s on 8 vCPUs (Intel Xeon).", "the phases, bands and saddle relaxed again in r²SCAN, in our DFT code, with steps from PET-MAD (95 atoms): 1,966 s on 8 vCPUs (AMD EPYC).", "tighter r²SCAN relaxations of the phases in our DFT code (95 atoms): 172 s on 8 vCPUs (AMD EPYC).", "r²SCAN single points in our DFT code, with a search for lower electronic states (95 atoms): 862 s on 8 vCPUs (Intel Xeon).", "the phases, bands and saddle relaxed again in PBEsol, in our DFT code, with steps from PET-MAD (95 atoms): 2,348 s on 8 vCPUs (Intel Xeon).", "tighter PBEsol relaxations of the phases in our DFT code (95 atoms): 206 s on 8 vCPUs (Intel Xeon).", "PBEsol single points in our DFT code, with a search for lower electronic states (95 atoms): 528 s on 8 vCPUs (Intel Xeon).", "the phases, bands and saddle relaxed again in LDA, in our DFT code, with steps from PET-MAD (95 atoms): 388 s on 8 vCPUs (Intel Xeon).", "tighter LDA relaxations of the phases in our DFT code (95 atoms): 173 s on 8 vCPUs (AMD EPYC).", "LDA single points in our DFT code, with a search for lower electronic states (95 atoms): 442 s on 8 vCPUs (Intel Xeon).", "HSE06 single points in our DFT code, with a search for lower electronic states (95 atoms): 1,870 s on 16 vCPUs (AMD EPYC).", "r²SCAN+rVV10 single points in our DFT code, with a search for lower electronic states and Berry phases (95 atoms): 1,597 s on 8 vCPUs (AMD EPYC).", "r²SCAN single points in our DFT code, with a search for lower electronic states and Berry phases (95 atoms): 3,026 s on 8 vCPUs (Intel Xeon).", "PBEsol single points in our DFT code, with a search for lower electronic states and Berry phases (95 atoms): 971 s on 8 vCPUs (AMD EPYC)."]}